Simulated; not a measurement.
{"film": "amorphous In–Zn oxide (In:Zn = 1:2)", "defect": "one added H", "method": "Plane-wave PAW DFT in VASP 6.6.1, with the potentials In_d, Ga_d_GW, Zn, O and H, at 450 eV, in a periodic amorphous cell of about 72 metal atoms, made self-consistent at the one k-point (¼, ¼, ¼). Each run begins with a rough one in PBEsol, which in a charged cell gives a BRMIX warning, as it starts from neutral atoms. Every run is a single point at a structure that r²SCAN relaxed in our DFT code, in a cell that a learned potential had quenched. A defect's structure is a minimum from a search about one site. It needn't be the lowest there, nor its charge the stable one. The cell has one defect for about 100 O, and a uniform background cancels any charge. Its O are matched to the perfect film's by the least movement, which also names any vacant site, and a distance from the defect is from the nearest of that site and its H. r²SCAN and LAK are meta-GGAs, and HSE06 is a screened hybrid. A shift is a core electron's binding energy, as XPS sees it, less its element's mean in the perfect cell. An initial-state shift has no hole, and is that of the depth of r²SCAN's 1s level, for the metals too. A shift with the hole comes from the cost in total energy of taking an electron from one atom's O 1s, In 3d, Ga 2p or Zn 2p shell and out of the cell, while the valence electrons relax, without spin, and the atoms and the other core electrons are held. That cost less the 1s level's depth is set against its mean over eight O, or two atoms of that metal, drawn at random from the perfect cell, and the difference is added to the initial-state shift. A defect's cell is aligned with the perfect one on the levels of the half of the atoms that lie furthest from the defect. The atoms described are any hydroxyl's O, the nearest metal to any H on metal and, where electrons are trapped, the nearby metal or pair of metals whose spheres gain most s electrons in r²SCAN. Beside an H, those must also match the metals that hold the electrons in our DFT code. If that leaves no O or no metal, the most changed one is added, which is that within 4 Å whose 1s level the defect moves most, up or down. In, Ga and Zn count as bonded to O within 2.65, 2.35 and 2.5 Å, and to H within 2.45, 2.2 and 2.25, and H to O within 1.3.", "film's_making": "The film is modelled by 7 cubic, periodic and stoichiometric cells of 156 atoms, with no surface and no hydrogen of their own. A learned potential cooled each from a melt, at 10 K/ps from 1,900 to 700 K, at no pressure. 1 more of this film's cells was dropped for beginning to crystallise. r²SCAN relaxed the cells to zero pressure, though a cube keeps a shear stress of about 1 GPa, and aged them: it put a vacancy (neutral, and +2) or a proton at each O, or a hydride beside each metal atom, relaxed, undid that and relaxed again, and kept any form that was over 0.04 eV lower with no O–O or metal–metal bond. A wider search can still find lower ones. A sputtered or ALD film isn't made so, and its structure may differ.", "known_errors": "An initial-state shift can have the wrong sign beside a defect: in our first 450 or so defects, r²SCAN's hole added 0.4 to 1.0 eV at a hydroxyl, and took 0.3 to 1.0 eV from a metal with trapped electrons, 0.2 ± 0.1 from a hydride's metal and 0.1 ± 0.2 from an O beside a vacancy. Beside a charged defect that was alone, with no free carriers, the shifts would be roughly 0.2 eV higher for each positive charge and lower for each negative one, which can be 100% of them, and that isn't added. The few drawn atoms leave the zero of the shifts with a hole unsure by about 0.04 eV, or 8% of a shift of 0.5 eV. In five defects' cells, a cutoff of 600 eV or four k-points moved r²SCAN's shifts by at most 0.01 eV, or 2% of their mean size. Between gases, such shifts were within about 5% of those of PySCF with all electrons, though each metal had only two or three gases. No larger cell was tried, and no second code has repeated a film.", "lab_check": "Against hydroxyls' measured O 1s shifts in eight crystalline hydroxides and oxyhydroxides, r²SCAN's were 14% (0.16 eV) off on average, mostly too small, which passes our bar of 25%. LAK's and HSE06's were 12% off. In amorphous InGaZnO₄, ZnGa₂O₄ and ZnAl₂O₄, seven separations of O 1s from a metal's line, less the same in that metal's own oxide, were 92% (0.23 eV) off in r²SCAN, which misses that bar, though the sources themselves scatter by 0.1 to 0.3 eV. The shifts of metal–metal bonds in GaSe and InSe had the right sign and were 33% too small, but are too few for a test. No shift at a vacancy or a hydride was checked.", "series": "XPS shifts: added H atoms in amorphous In–Zn oxide (In:Zn = 1:2)", "cell": {"name": "cell 2, site 138", "atoms_with_no_defect": "In24 Zn48 O84", "side_Å": 12.53, "film's_density_g/cm³": 6.17}, "charge": "−1", "hydrogen_is": "a hydroxyl", "atoms_within_4_Å_of_the_defect_or_described_below,_by_their_numbers_in_this_cell,_xyz_in_Å": "H 156: 0.00 0.00 0.00; O 117: 0.05 -0.38 -0.89; Zn 60: -1.78 -0.19 -1.78; Zn 24: 1.89 -0.29 -1.65; In 14: 0.01 0.49 2.48; Zn 44: -0.05 -2.43 -1.04; O 133: 1.15 -1.31 2.07; Zn 53: -1.68 1.95 1.01; O 132: -2.64 1.38 -0.60; O 142: -1.09 -2.99 0.49; O 91: 3.25 -0.41 -0.30; Zn 45: 2.57 -1.90 0.79; O 76: 1.71 -2.98 -0.57; O 138: 2.15 1.66 2.23; O 122: -1.41 1.21 -3.00; Zn 49: -2.85 -2.08 0.61; Zn 61: 3.39 1.17 0.85; Zn 38: 0.16 -3.05 2.13; O 118: -3.25 -1.33 -1.28; O 103: -1.05 3.59 0.13; O 145: 2.21 1.21 -2.80; O 102: -0.91 -2.46 -2.71", "about_this_form": ["Its H is bonded as at charge +1, and metals nearby trap the two further electrons. Except in Ga-rich films with no In, such forms nearly always lie over their site's form at +1 in HSE06, even with the Fermi level at the conduction edge."], "atoms": [{"line": "O 1s of atom 117", "is": "a hydroxyl's O", "neighbours_(and_how_many_O_each_metal_has)": "Zn at 1.99 Å (4 O), Zn at 2.04 Å (4 O), Zn at 2.06 Å (4 O); H at 0.969 Å", "from_the_defect_Å": 0.97, "in_the_perfect_film": "Zn at 1.98 Å (4 O), Zn at 1.98 Å (4 O), Zn at 2.04 Å (4 O), In at 2.15 Å (4 O)", "moved_from_there_Å": 0.35, "initial-state_shift_in_r²SCAN_eV": 1.32, "of_which_the_change_from_the_perfect_film_eV": 0.78, "shift_with_the_hole_eV": {"r²SCAN": 2.1, "LAK": 2.2, "HSE06": 2.12}}, {"line": "In 3d of atom 14", "is": "a metal with a share of the trapped electrons", "neighbours": "O at 2.17, 2.20, 2.34 and 2.45 Å; nearest metal Zn at 2.68 Å", "from_the_defect_Å": 2.53, "in_the_perfect_film": "O at 2.03, 2.04, 2.07 and 2.15 Å; nearest metal Zn at 3.05 Å", "moved_from_there_Å": 1.07, "s_electrons_gained_in_r²SCAN": 0.15, "initial-state_shift_in_r²SCAN_eV": 0.48, "of_which_the_change_from_the_perfect_film_eV": 0.29, "shift_with_the_hole_eV": {"r²SCAN": 0.06, "LAK": 0.06, "HSE06": 0.01}}], "other_atoms_within_4_Å": {"columns": "the atom (and its neighbours), its distance from the defect in Å, its initial-state shift in r²SCAN, and the change in that from the perfect film, in eV", "rows": ["Zn 60 (4 O) 2.52 0.16 0.19", "Zn 24 (4 O) 2.52 0.18 0.10", "Zn 44 (4 O) 2.64 -0.04 0.18", "O 133 (InZn3) 2.71 0.17 -0.06", "Zn 53 (3 O, was 4 O) 2.76 0.63 0.84", "O 132 (In2Zn2) 3.03 -0.07 -0.18", "O 142 (InZn3) 3.22 0.49 -0.18", "O 91 (InZn3) 3.29 0.26 0.13", "Zn 45 (4 O) 3.30 -0.10 0.07", "O 76 (InZn3) 3.48 -0.01 0.14", "O 138 (InZn3, was InZn2) 3.51 0.05 0.12", "O 122 (In2Zn) 3.52 -0.36 -0.02", "Zn 49 (4 O) 3.58 0.25 -0.39", "Zn 61 (4 O) 3.68 0.36 0.17", "Zn 38 (4 O) 3.72 -0.31 -0.43", "O 118 (InZn3) 3.74 0.12 -0.03", "O 103 (InZn2) 3.74 -0.52 -0.14", "O 145 (In2Zn2) 3.76 0.03 0.00", "O 102 (Zn3) 3.77 -0.09 0.19"]}, "initial-state_shifts_in_r²SCAN_of_the_cell's_83_O_other_than_a_hydroxyl's": {"mean_change_from_the_perfect_film_of_the_11_within_4_Å_eV": 0.0, "greatest_eV": {"here": 0.63, "at_the_same_sites_in_the_perfect_film": 0.76}, "number_over_+0.8_eV": {"here": 0, "at_the_same_sites_in_the_perfect_film": 0}}, "rough_addition_to_the_shifts_beside_the_defect_if_it_were_alone,_with_no_background_or_free_carriers,_as_a_point_charge_in_the_film's_calculated_static_permittivity_eV": -0.19, "mean_seconds_for_one_hole_on_16_vCPUs,_with_the_last_two_starting_from_r²SCAN's_orbitals": {"the start in PBEsol": 204, "r²SCAN": 444, "LAK": 397, "HSE06": 1898}, "run_times": ["r²SCAN ground state, with core levels and field gradients, in VASP, 2 runs (156 to 157 atoms): 367 to 508 s each on 16 vCPUs (AMD EPYC).", "single points with a core hole in r²SCAN, then LAK, then HSE06, in VASP, 2 runs (157 atoms): 2,716 to 3,172 s each on 16 vCPUs (Intel Xeon).", "LAK ground state, with core levels and field gradients, in VASP (157 atoms): 1,021 s on 16 vCPUs (AMD EPYC).", "HSE06 ground state, with core levels and field gradients, in VASP (157 atoms): 3,389 s on 16 vCPUs (AMD EPYC)."]}